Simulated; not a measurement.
{"formula": "Y3MoB7", "space_group": "Cmcm", "property": "electric field gradients and quadrupole couplings", "method": {"name": "r²SCAN", "program": "dft", "known_error": "In our tests on 74 crystals, 83 quadrupole couplings of various elements lay typically 10% from the measured ones, and within 25% four times in five, though small ones can be far off."}, "notes": ["The gradients are for atoms at rest. Vzz is the tensor's principal value of largest size. A coupling is the size of eQVzz/h, for the isotope's tabulated quadrupole moment Q (Stone, IAEA, INDC(NDS)-0833, 2021). A site's number counts its element's sites in the structure's order."], "caution": "Some of these results are doubtful; see the notes after them.", "values": {"sites": {"Y1": {"Vzz_1e21_V_per_m2": 5.43, "asymmetry": 0.17}, "Y2": {"Vzz_1e21_V_per_m2": -3.53, "asymmetry": 0.79}, "Mo": {"Vzz_1e21_V_per_m2": 11.5, "asymmetry": 0.15, "isotope": "95Mo", "quadrupole_coupling_size_MHz": 6.1, "highest_NQR_line_MHz": 1.82}, "B1": {"Vzz_1e21_V_per_m2": 0.04}, "B2": {"Vzz_1e21_V_per_m2": 0.43, "asymmetry": 0.09, "Vzz_axis": "along a", "isotope": "11B", "quadrupole_coupling_size_MHz": 0.427, "highest_NQR_line_MHz": 0.214}, "B3": {"Vzz_1e21_V_per_m2": 0.49, "asymmetry": 0.75, "Vzz_axis": "at 88° to its shortest bond (to B)", "isotope": "11B", "quadrupole_coupling_size_MHz": 0.479, "highest_NQR_line_MHz": 0.261}, "B4": {"Vzz_1e21_V_per_m2": -0.29, "asymmetry": 0.93, "Vzz_axis": "at 30° to its shortest bond (to B)", "isotope": "11B", "quadrupole_coupling_size_MHz": 0.286, "highest_NQR_line_MHz": 0.162}}}, "structure": {"cell": {"a": 3.479, "b": 15.997, "c": 9.476}, "sites": [["Y", "4c", 0, 0.243, 0.25], ["Y", "8f", 0, 0.1064, 0.5601], ["Mo", "4c", 0, 0.0535, 0.25], ["B", "4c", 0, 0.4566, 0.25], ["B", "8f", 0, 0.2726, 0.5337], ["B", "8f", 0, 0.3657, 0.6476], ["B", "8f", 0, 0.4803, 0.5925]], "relaxed_in": "r²SCAN", "starting_structure": "a calculated one from the Alexandria database"}, "ground_state": {"method": "r²SCAN", "program": "dft", "energy_above_hull_meV_per_atom": 0, "magnetic_order": "none"}, "notes_on_the_results": {"notes": ["By Löwdin's projections, B2's p orbital along the axis of Vzz holds 0.80 electrons, and the two across it 0.89 each on average; B3's p orbital along the axis of Vzz holds 0.79 electrons, and the two across it 0.87 each on average; B4's p orbital along the axis of Vzz holds 0.85 electrons, and the two across it 0.86 each on average. These counts move charge from anions to cations, so they compare only between sites with like neighbours, and to about 0.03 electron. In our tests an imbalance of under 0.2 electron followed the gradient poorly.", "At Y1, Y2 and Mo, a coarser mesh of k-points may change the gradient by up to a quarter, or by 0.04 × 10²¹ V/m² where it is small.", "At B1 the asymmetry comes out as 0.42, with Vzz along a, and 11B's coupling and highest NQR line as 0.038 and 0.019 MHz. Only Vzz is given as a value, and it shows only that the gradient is near zero, since in a metal so small a one may be mostly the k-mesh's noise.", "Where the asymmetry is near 1, Vzz's sign and axis say little."]}, "run_times": {"this_property": ["r²SCAN single point with electric field gradients, 2 runs (22 atoms): 11 s (432 k-points) and 20 s (800 k-points) on 16 vCPUs (AMD EPYC).", "r²SCAN single point (22 atoms, 432 k-points): 16 s on 16 vCPUs (AMD EPYC).", "Together these used 13 vCPU-minutes."]}}